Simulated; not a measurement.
{"formula": "Ca5ZnIn4", "space_group": "P4/mmm", "property": "plasma frequency and Fermi velocity", "method": {"name": "r²SCAN", "program": "The DFT code and BoltzTraP2 26.3.1", "known_error": "In our tests on 28 metals, its plasma frequencies missed the measured ones by 13% in the median and were mostly too high, most of all in the magnets Fe and FeSn, at 1.7 and 2.6 times the measured."}, "notes": ["BoltzTraP2 interpolated the bands from 3510 irreducible k-points. The sums over the Fermi surface are at 300 K, without spin–orbit coupling. The plasma frequency is Drude's, unscreened. All electrons are taken to have one mean free path λ, which isn't calculated. Correlations that make electrons heavier are left out."], "values": {"plasma_frequency_eV": 5.73, "rms_fermi_velocity_1e5_m_per_s": 8.56, "resistivity_times_mean_free_path_1e-16_ohm_m2": 13.3, "lowest_plasma_frequency_eV": 5.23, "highest_plasma_frequency_eV": 5.97, "resistivity_times_mean_free_path_along_best_axis_1e-16_ohm_m2": 12.6, "resistivity_times_mean_free_path_along_worst_axis_1e-16_ohm_m2": 15.0}, "structure": {"cell": {"a": 3.793, "c": 19.136}, "sites": [["Ca", "1a", 0, 0, 0], ["Ca", "2g", 0, 0, 0.2044], ["Ca", "2g", 0, 0, 0.4082], ["Zn", "1d", 0.5, 0.5, 0.5], ["In", "2h", 0.5, 0.5, 0.1018], ["In", "2h", 0.5, 0.5, 0.3061]], "relaxed_in": "r²SCAN", "starting_structure": "a calculated one from the Alexandria database"}, "ground_state": {"method": "r²SCAN", "program": "dft", "energy_above_hull_meV_per_atom": 18, "magnetic_order": "none"}, "notes_on_the_results": {"notes": ["The plasma frequency is 5.97 eV in the ab plane and 5.23 along c, with a root mean square of 5.73. On their own k-mesh, these sums have 0.47 states per eV and atom at the Fermi level.", "The resistivity times λ is 12.6 × 10⁻¹⁶ Ω m² in the ab plane and 15.0 along c, with a harmonic mean of 13.3."]}, "run_times": {"this_property": ["r²SCAN single point with band energies (10 atoms, 162 k-points, bands at 44 k-points): 26 s on 4 vCPUs (AMD EPYC).", "r²SCAN single point with band energies, 11 runs (10 atoms, 162 k-points): from 14 s (bands at 98 k-points) to 56 s (bands at 1,755 k-points) on 16 vCPUs (AMD EPYC), summing to 5.5 min.", "BoltzTraP2, band interpolation and Boltzmann transport, 5 runs (10 atoms, 10 bands): from 16 s (98 irreducible k-points) to 28 s (1,296 irreducible k-points) on 4 vCPUs (AMD EPYC), summing to 95 s.", "BoltzTraP2, band interpolation and Boltzmann transport (10 atoms, 10 bands, 3,510 irreducible k-points): 78 s on 32 vCPUs (AMD EPYC).", "Together these used 2.3 vCPU-hours."]}}